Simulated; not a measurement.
{"formula": "BiSbO4", "space_group": "C2/c", "property": "point defect", "of": {"defect": "O vacancy", "site": ["O", "8f", 0.0963, 0.0921, 0.9614]}, "method": {"name": "HSE06 supercell at one k-point, with the atoms held where r²SCAN left them after a search in PBEsol, and corrected for its size", "program": "VASP 6.6.1, with our DFT code for the band gap and the permittivities, and pydefect 0.10.1 for the correction", "known_error": "Seven anion vacancies' levels were 0.5 eV from measured ones on average."}, "notes": ["In such a compound of Bi, HSE06's gap may be too wide as well as too narrow, and the levels' depths err with it.", "The remaining notes are on the crystal's structure and ground state.", "With spin–orbit coupling a gap in r²SCAN is usually too narrow, so it needn't be nearer the real one than the gap without."], "values": {"host_band_gap_eV": 4.29, "stable_charges": [2, 0, -2], "further_charges_may_be_stable": true, "transition_levels": [{"charges": "+2/0", "above_valence_band_eV": 2.46, "below_conduction_band_eV": 1.84}, {"charges": "0/-2", "above_valence_band_eV": 3.72, "below_conduction_band_eV": 0.57}]}, "structure": {"cell": {"a": 12.056, "b": 4.917, "c": 5.507, "beta": 104.96}, "sites": [["Bi", "4e", 0, 0.2379, 0.25], ["Sb", "4c", 0.25, 0.25, 0], ["O", "8f", 0.0963, 0.0921, 0.9614], ["O", "8f", 0.1879, 0.4599, 0.6828]], "relaxed_in": "r²SCAN", "starting_structure": "a measured one from the Crystallography Open Database"}, "ground_state": {"method": "r²SCAN", "program": "our DFT code", "energy_above_hull_meV_per_atom": 0, "magnetic_order": "none"}, "notes_on_the_results": {"notes": ["Charges from +2 to −2 were calculated, in a supercell of 60 atoms whose images lie 9.5 Å apart. There, at one mean-value k-point, away from Γ, VASP relaxed 14 defect structures with PBEsol, and then, with r²SCAN, the best at each charge that the defect held. A relaxation stops, often at its first step in the second functional, once it is predicted to gain under 4 meV more in the first or 8 meV in the second, and that gain is counted. One that runs out of steps may have up to 50 meV left. The size correction (after Kumagai and Oba) uses a static permittivity of 15 to 25 by axis. Of two sites it is on the one that is lowest at a charge of +2, by 0.13 eV in PBEsol. Its other charges were started only there, and on another site its levels may differ.", "VASP then ran HSE06 on five of the defect's structures and on the perfect cell, with the atoms held. Those are the states that were stable in r²SCAN or might become so, and the hybrid hasn't tested any other charge. The valence-band top is the perfect cell's highest level, moved by r²SCAN's step from its k-point to the true top, and the gap of 4.3 eV is HSE06's by our DFT code. These values leave out spin–orbit coupling, which narrows the ground state's gap by 0.19 eV.", "As the Fermi level rises through the gap, the defect's charge goes from +2 to 0, then −2. (+2/0) lies 2.46 eV above the valence-band top and 1.84 eV below the conduction-band bottom. It takes more than one electron at once (negative U), and there the charge +1 lies 0.14 eV higher. (0/−2) lies 3.72 eV above the valence-band top and 0.57 eV below the conduction-band bottom. It takes more than one electron at once, but there the charge −1 lies 0.02 eV higher, so near that a negative U isn't shown.", "Counting from the valence-band top, the study from r²SCAN's energies, in the same gap, has (+2/0) at 2.43 eV; (0/−1) at 3.79 eV; (−1/−2) at 3.81 eV.", "At a charge of +2, its nearest Sb (at first 1.97 Å away) moves about 0.25 Å outwards, and its 2 nearest Bi (at first 2.15 to 2.31 Å away) move by 0.2 to 0.5 Å outwards. At a charge of 0, its nearest Sb (at first 1.97 Å away) moves about 0.2 Å inwards, and its 2 nearest Bi (at first 2.15 to 2.31 Å away) move by up to 0.2 Å outwards and 0.3 Å inwards. At a charge of −2, its nearest Sb (at first 1.97 Å away) moves about 0.05 Å inwards, and its 2 nearest Bi (at first 2.15 to 2.31 Å away) move by 0.1 to 0.5 Å inwards.", "The remaining notes are on the crystal's structure and ground state.", "Without spin–orbit coupling, a wide gap in r²SCAN of an oxide of Bi is typically within about 10% of the measured edge of absorption."]}, "run_times": {"this_property": ["Our DFT code, r²SCAN single point (12 atoms, 60 k-points): 7 s on 4 vCPUs (AMD EPYC).", "Our DFT code, HSE06 single point with band energies (12 atoms, 48 k-points, bands at 1 k-point): 37 s on 16 vCPUs (AMD EPYC).", "Our DFT code, r²SCAN single point with band energies (12 atoms, 120 k-points, bands at 4 k-points): 11 s on 4 vCPUs (AMD EPYC).", "Our DFT code, r²SCAN DFPT Γ-point phonons, permittivity and Born charges with their ground state (12 atoms, 60 k-points, further k-points of its own for the field's response): 15 s on 16 vCPUs (AMD EPYC).", "pydefect, finite-size charge corrections, 19 runs: 2 s each on 4 vCPUs, summing to 38 s.", "Its runs, timed or not, include those on the perfect crystal, and the semilocal search for the defect's structures."]}}